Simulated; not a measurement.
{"formula": "Na4PbCl6", "space_group": "Cmcm", "property": "Bader charges", "method": {"name": "r²SCAN, with Bader's analysis of the density", "program": "our DFT code", "known_error": "In our tests on over 100 crystals, our DFT code's and VASP's mean charges of an element differed by 0.01 e in the median, and by about 0.3 e at most, in perchlorates, where our DFT code's match a calculation with all the electrons."}, "notes": ["Sites are numbered by element in the order of the structure's list, and are given only where an element's atoms differ by 0.05 e or more.", "A Bader charge is not an oxidation state: in a salt it's usually smaller, and in an alloy it also counts how the atoms share the space.", "Our own script averages the atoms' charges, and gives any maximum of the density on a bond between two like atoms of a non-metal or metalloid to those atoms.", "The values leave out spin–orbit coupling.", "The remaining notes are on the crystal's structure and ground state.", "Without spin–orbit coupling, the gap in r²SCAN of a halide of Tl or Pb is typically about 10% too narrow.", "With spin–orbit coupling a gap in r²SCAN is usually too narrow, so it needn't be nearer the real one than the gap without."], "structure": {"cell": {"a": 3.98, "b": 13.091, "c": 20.036}, "sites": [["Na", "8f", 0, 0.0946, 0.125], ["Na", "8f", 0, 0.3605, 0.0397], ["Pb", "4c", 0, 0.8424, 0.25], ["Cl", "4a", 0, 0, 0], ["Cl", "4c", 0, 0.1838, 0.25], ["Cl", "8f", 0, 0.2704, 0.5874], ["Cl", "8f", 0, 0.4506, 0.1633]], "relaxed_in": "r²SCAN", "starting_structure": "a calculated one from the Alexandria database"}, "values": {"mean_charges_e": {"Na": 0.88, "Pb": 1.36, "Cl": -0.82}, "charges_of_unlike_sites_e": {"Cl1": -0.88, "Cl2": -0.73, "Cl3": -0.87, "Cl4": -0.77}, "mean_basin_volumes_Å3": {"Na": 9.1, "Pb": 23.8, "Cl": 33.5}}, "ground_state": {"method": "r²SCAN", "program": "our DFT code", "energy_above_hull_meV_per_atom": 12, "magnetic_order": "none"}, "run_times": {"this_property": ["Our DFT code, r²SCAN single point with Bader charges (22 atoms, 80 k-points): 16 s on 16 vCPUs (Intel Xeon)."]}}